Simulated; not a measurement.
{"formula": "MgFeRh2", "space_group": "P4/mmm", "property": "relaxed structure and formation energy", "method": {"name": "r²SCAN", "program": "dft", "known_error": "On magnetic metals in our tests, it missed measured formation enthalpies by 0.08 eV per atom and volumes by 2% on average. Its competing phases and elements may have used one too. Put on one zero, their energies agreed within 0.13 meV per atom in nine of ten, but about one magnetic run in fifty ended in another state."}, "notes": ["A learned potential took the relaxation's first steps, and DFT finished it. No distortion of lower symmetry was looked for, except any that an order of spins or orbitals brings, so the crystal may be unstable against one.", "The hull is built from a list of measured and predicted phases of these elements, in the same method. Most of those were relaxed by a learned potential and then loosely by DFT, which in a few left the potential's cell as it was.", "In our tests the cohesive energies of 22 transition metals missed by 0.4 eV per atom on average, and a compound carries its elements' errors in proportion.", "The states at the Fermi level are averaged over about 0.1 eV.", "The formation energy is relative to hcp Mg, ferromagnetic bcc Fe and fcc Rh.", "r²SCAN puts the magnetic metals Cr, Fe and Co too low in energy beside many of their compounds, so one that has been made can seem unstable, most of all where that element is among its competing phases. In our tests, the formation energies of CoSb, Co₂P, Zr₂Co, HfCo₂, FeGe, FeSi and Cr₃Si lay about 0.1 to 0.2 eV per atom above measured ones, but those of Pt's alloys with Cr or Fe (CrPt₃, FePt, FePt₃ and Fe₃Pt) lay about as far below.", "r²SCAN can give a metal moments that are too large, or that the real one lacks, and can choose the wrong order."], "values": {"formation_energy_eV_per_atom": -0.41, "energy_above_hull_meV_per_atom": 0, "cohesive_energy_eV_per_atom": 4.72, "band_gap_eV": 0.0, "states_at_fermi_level_per_eV_per_atom": 0.29, "unenhanced_sommerfeld_coefficient_mJ_per_K2_per_mol_of_atoms": 0.69, "density_g_per_cm3": 8.45, "volume_Å3_per_atom": 14.05, "magnetic_order": "ferromagnetic", "kind_of_order_is_decided_in_this_method": true, "net_moment_μB_per_formula_unit": 4.52, "dimensions_of_bonding": 3, "is_polar": false, "nearest_neighbours_Å": {"Fe–Rh": 2.58, "Mg–Rh": 2.69}, "neighbours": {"Mg": "8 Rh at 2.69 Å, 4 Mg at 3.02 Å and 2 Fe at 3.08 Å", "Fe": "8 Rh at 2.58 Å, 4 Fe at 3.02 Å and 2 Mg at 3.08 Å", "Rh": "4 Fe at 2.58 Å, 4 Mg at 2.69 Å and 5 Rh (1 at 2.88 and 4 at 3.02 Å)"}, "lowest_mixture_of_other_formulas": [{"formula": "MgFe2Rh3", "space_group": "P4/mmm", "share_of_atoms": 0.5, "formation_energy_eV_per_atom": -0.373, "structure_is_from": "Alexandria"}, {"formula": "Mg2FeRh3", "space_group": "P4/mmm", "share_of_atoms": 0.5, "formation_energy_eV_per_atom": -0.427, "structure_is_from": "Alexandria"}], "energy_above_that_mixture_meV_per_atom": -10}, "structure": {"cell": {"a": 3.023, "c": 6.15}, "sites": [["Mg", "1a", 0, 0, 0], ["Fe", "1b", 0, 0, 0.5], ["Rh", "2h", 0.5, 0.5, 0.2662]], "relaxed_in": "r²SCAN", "before_relaxation": {"source": "a calculated one from the Open Quantum Materials Database", "space_group": "P4/mmm", "cell": {"a": 3.041, "c": 6.191}, "sites": [["Mg", "1a", 0, 0, 0], ["Fe", "1b", 0, 0, 0.5], ["Rh", "2h", 0.5, 0.5, 0.2676]]}}, "notes_on_the_results": {"notes": ["Another structure of this formula, one from the Materials Project in space group Fm-3m, lies 14 meV per atom above the crystal.", "The relaxed crystal is itself among the listed phases, one from OQMD."]}, "run_times": {"relaxation_and_ground_state": ["The learned potential PET-OMat, first guess at the structure, which DFT may not use (4 atoms): 12 s on 4 vCPUs (AMD EPYC).", "r²SCAN single point, 14 runs: from 6 s (4 atoms, 810 k-points, light settings) to 19 s (16 atoms, 196 k-points, spin-polarised, light settings) on 4 vCPUs (AMD EPYC), summing to 2.8 min.", "r²SCAN single point, 3 runs (16 atoms, spin-polarised): from 12 s (250 k-points, light settings) to 22 s (968 k-points) on 16 vCPUs (AMD EPYC), summing to 50 s.", "r²SCAN relaxation (4 atoms, 648 k-points, spin-polarised, 5 steps): 15 s on 4 vCPUs (AMD EPYC).", "r²SCAN relaxation, 3 runs (spin-polarised): from 7 s (8 atoms, 324 k-points, 5 steps) to 15 s (16 atoms, 162 k-points, 5 steps) on 16 vCPUs (AMD EPYC), summing to 37 s.", "r²SCAN single point (4 atoms, 810 k-points, spin-polarised, light settings): 16 s on 4 vCPUs (AMD EPYC).", "r²SCAN single point with band energies (4 atoms, 3,872 k-points, bands at 337 k-points, spin-polarised): 12 s on 16 vCPUs (AMD EPYC).", "Together these used 40 vCPU-minutes."]}}